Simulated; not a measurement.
{"formula": "FrCaPS4", "space_group": "P2_1/m", "property": "relaxed structure and formation energy", "method": {"name": "r²SCAN+rVV10", "program": "dft", "known_error": "On compounds with a large volume per atom in our tests, it missed measured formation enthalpies by 0.06 eV per atom and volumes by 1.7% on average."}, "notes": ["The values with spin–orbit coupling rest on a further run, with no atom moved. All the others leave it out.", "The hull is built from a list of measured and predicted phases of these elements, in the same method. Most of those were relaxed by a learned potential and then loosely by DFT, which in a few left the potential's cell as it was.", "A label such as S1 counts that element's sites, in the structure's order.", "Our list of phases has no other structure of this formula, so none was compared.", "Nearly all the compounds of Fr from which the hull is built are copies of like elements' compounds, so a missing competing phase is likelier than usual.", "Francium has no stable isotope, so this crystal is radioactive.", "The gap in r²SCAN+rVV10 is typically 20 to 30% too narrow, by our tests."], "values": {"formation_energy_eV_per_atom": -1.349, "energy_above_hull_meV_per_atom": 0, "band_gap_eV": 2.99, "gap_is_direct": false, "least_direct_gap_eV": 3.07, "density_g_per_cm3": 3.67, "volume_Å3_per_atom": 27.29, "magnetic_order": "none", "formation_energy_with_spin_orbit_eV_per_atom": -1.35, "band_gap_with_spin_orbit_eV": 2.98, "least_direct_gap_with_spin_orbit_eV": 3.07, "dimensions_of_bonding": 3, "is_polar": false, "nearest_neighbours_Å": {"P–S": 2.03, "Ca–S": 2.82, "Fr–S": 3.48}, "neighbours": {"Fr": "11 S at 3.48 to 4.53 Å", "Ca": "8 S (6 at 2.82 to 2.94 and 2 at 3.52 Å) [1 more S at 3.70 Å]", "P": "4 S (1 at 2.03, 1 at 2.04 and 2 at 2.05 Å)", "S1": "1 P at 2.03 Å, 1 Ca at 2.85 Å and 4 Fr (2 at 3.56, 1 at 3.77 and 1 at 4.15 Å)", "S2": "1 P at 2.04 Å, 3 Ca (1 at 2.82 and 2 at 3.52 Å) and 1 Fr at 3.48 Å", "S3": "1 P at 2.05 Å, 2 Ca at 2.91 and 2.94 Å and 3 Fr (1 at 3.68, 1 at 3.72 and 1 at 4.53 Å)"}, "shortest_distances_of_other_pairs_Å": {"Ca–P": 3.3, "Fr–P": 3.99}, "lowest_mixture_of_other_formulas": [{"formula": "Ca2P2S6", "space_group": "P2_1/c", "share_of_atoms": 0.429, "formation_energy_eV_per_atom": -1.264, "structure_is_from": "the Materials Project"}, {"formula": "Fr2PS5", "space_group": "P-1", "share_of_atoms": 0.229, "formation_energy_eV_per_atom": -0.879, "structure_is_by_analogy": true}, {"formula": "Fr3PS4", "space_group": "Pnma", "share_of_atoms": 0.229, "formation_energy_eV_per_atom": -1.189, "structure_is_by_analogy": true}, {"formula": "CaS", "space_group": "Fm-3m", "share_of_atoms": 0.114, "formation_energy_eV_per_atom": -2.485, "structure_is_from": "the Materials Project"}], "energy_above_that_mixture_meV_per_atom": -51}, "structure": {"cell": {"a": 6.322, "b": 6.756, "c": 9.515, "beta": 109.97}, "sites": [["Fr", "2e", 0.2103, 0.25, 0.4289], ["Ca", "2e", 0.2713, 0.25, 0.9599], ["P", "2e", 0.6933, 0.25, 0.8296], ["S", "2e", 0.884, 0.25, 0.6952], ["S", "2e", 0.8895, 0.25, 0.0497], ["S", "4f", 0.5136, 0.5069, 0.2088]], "relaxed_in": "r²SCAN+rVV10", "before_relaxation": {"source": "a guess, made by putting other elements into another crystal's structure, with its cell estimated from like compounds, by learned potentials and a fit to DFT's volumes", "space_group": "P2_1/m", "cell": {"a": 6.535, "b": 6.817, "c": 9.461, "beta": 108.33}, "sites": [["Fr", "2e", 0.2358, 0.25, 0.4357], ["Ca", "2e", 0.266, 0.25, 0.9557], ["P", "2e", 0.704, 0.25, 0.8339], ["S", "2e", 0.8889, 0.25, 0.6935], ["S", "2e", 0.8928, 0.25, 0.0532], ["S", "4f", 0.4985, 0.5083, 0.2045]]}}, "notes_on_the_results": {"notes": ["DFT reaches this structure both by itself and after a learned potential has taken the relaxation's first steps. No distortion of lower symmetry was looked for, except any that an order of spins or orbitals brings, so the crystal may be unstable against one.", "Through its 8 S, Ca shares edges with 4 Ca and 4 P, and corners with 2 Ca. Through its 4 S, P shares edges with 4 Ca. That count leaves out Fr.", "The formation energy is relative to bcc Fr (a calculated form, as the solid has never been made), fcc Ca, black P (measured enthalpies usually start from red P or else from white P, which lies higher) and orthorhombic S₈.", "The relaxed crystal is itself among the listed phases, one built by analogy with a form of CsCaPS₄.", "No moments survive from a start with parallel spins.", "The band gap is indirect, from a point near k = (0.27, 0, −0.52) to the zone-boundary point k = (0.5, 0, 0). The least direct gap lies at the zone-boundary point k = (0.5, 0, 0). Here k is in the reciprocal axes of the conventional cell."]}, "run_times": {"relaxation_and_ground_state": ["The learned potential PET-MAD, first guess at the structure, which DFT may not use (14 atoms): 18 s on 4 vCPUs (AMD EPYC).", "r²SCAN+rVV10 single point, 3 runs (14 atoms, 24 k-points): from 40 s to 57 s (spin-polarised) on 4 vCPUs (Intel Xeon), summing to 2.5 min.", "r²SCAN+rVV10 single point (14 atoms, 96 k-points): 13 s on 16 vCPUs (Intel Xeon).", "r²SCAN+rVV10 relaxation, 2 runs (14 atoms): 66 s (18 k-points, 7 steps) and 92 s (24 k-points, 10 steps) on 16 vCPUs (Intel Xeon).", "r²SCAN+rVV10 single point with band energies, 2 runs (14 atoms, 24 k-points): 17 s (bands at 36 k-points) and 32 s (bands at 85 k-points) on 16 vCPUs (Intel Xeon).", "r²SCAN+rVV10+SOC single point with band energies (14 atoms, 24 k-points, bands at 15 k-points): 97 s on 16 vCPUs (Intel Xeon).", "Together these used 96 vCPU-minutes."]}}